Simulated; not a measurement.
{"formula": "Sc2TiAl", "space_group": "P4/mmm", "property": "relaxed structure and formation energy", "method": {"name": "r²SCAN", "program": "dft", "known_error": "On alloys and other crystals with few anions or none in our tests, it missed measured formation enthalpies by 0.05 eV per atom and volumes by 1.5% on average. Its competing phases and elements may have used any of our builds. Put on one zero, their energies agreed within 0.13 meV per atom in nine of ten, but about one magnetic run in fifty ended in another state."}, "notes": ["A learned potential took the relaxation's first steps, and DFT finished it. No distortion of lower symmetry was looked for, except any that an order of spins or orbitals brings, so the crystal may be unstable against one.", "The hull is built from a list of measured and predicted phases of these elements, in the same method. Most of those were relaxed by a learned potential and then loosely by DFT, which in a few left the potential's cell as it was.", "In our tests the cohesive energies of 22 transition metals missed by 0.4 eV per atom on average, and a compound carries its elements' errors in proportion.", "The states at the Fermi level are averaged over about 0.1 eV.", "The formation energy is relative to hcp Sc (ferromagnetic in r²SCAN, unlike the real metal; the moments lower that metal by about 40 meV per Sc atom), ω-Ti (lower in r²SCAN than its usual form) and fcc Al.", "Our list of phases has no other structure of this formula, so none was compared.", "r²SCAN can give a metal moments that are too large, or that the real one lacks, and can choose the wrong order."], "caution": "Some of these results are doubtful; see the notes after them.", "values": {"formation_energy_eV_per_atom": -0.237, "energy_above_hull_meV_per_atom": 59, "cohesive_energy_eV_per_atom": 4.32, "band_gap_eV": 0.0, "states_at_fermi_level_per_eV_per_atom": 0.61, "unenhanced_sommerfeld_coefficient_mJ_per_K2_per_mol_of_atoms": 1.43, "density_g_per_cm3": 3.38, "volume_Å3_per_atom": 20.26, "magnetic_order": "ferromagnetic", "kind_of_order_is_decided_in_this_method": false, "net_moment_μB_per_formula_unit": 2.52, "dimensions_of_bonding": 3, "is_polar": false, "nearest_neighbours_Å": {"Sc–Al": 3.05, "Sc–Ti": 3.05}, "neighbours": {"Sc": "4 Ti at 3.05 Å, 4 Al at 3.05 Å and 4 Sc at 3.09 Å [cuboctahedron]", "Ti": "8 Sc at 3.05 Å and 4 Al at 3.09 Å [cuboctahedron]", "Al": "8 Sc at 3.05 Å and 4 Ti at 3.09 Å [cuboctahedron]"}, "lowest_mixture_of_other_formulas": [{"formula": "Sc3Al", "space_group": "P6_3/mmc", "share_of_atoms": 0.667, "formation_energy_eV_per_atom": -0.295, "structure_is_from": "the Materials Project"}, {"formula": "Ti3Al", "space_group": "P6_3/mmc", "share_of_atoms": 0.333, "formation_energy_eV_per_atom": -0.296, "structure_is_from": "the Materials Project"}], "energy_above_that_mixture_meV_per_atom": 59}, "structure": {"cell": {"a": 4.372, "c": 4.24}, "sites": [["Sc", "2e", 0, 0.5, 0.5], ["Ti", "1a", 0, 0, 0], ["Al", "1c", 0.5, 0.5, 0]], "relaxed_in": "r²SCAN", "before_relaxation": {"source": "a calculated one from the Alexandria database", "space_group": "P4/mmm", "cell": {"a": 4.327, "c": 4.265}, "sites": [["Sc", "2e", 0, 0.5, 0.5], ["Ti", "1a", 0, 0, 0], ["Al", "1c", 0.5, 0.5, 0]]}}, "notes_on_the_results": {"notes": ["The magnetic order is undecided, since the lowest states are too close to rank with confidence."]}, "run_times": {"relaxation_and_ground_state": ["The learned potential PET-MAD, first guess at the structure, which DFT may not use (4 atoms): 13 s on 4 vCPUs (AMD EPYC).", "r²SCAN single point, 12 runs: from 7 s (4 atoms, 108 k-points, spin-polarised) to 30 s (4 atoms, 600 k-points, spin-polarised, light settings) on 4 vCPUs (Intel Xeon), summing to 3.5 min.", "r²SCAN single point, 2 runs (spin-polarised): 18 s (8 atoms, 1,280 k-points) and 19 s (16 atoms, 160 k-points, light settings) on 16 vCPUs (Intel Xeon).", "r²SCAN relaxation (4 atoms, 432 k-points, spin-polarised, 5 steps): 55 s on 4 vCPUs (Intel Xeon).", "r²SCAN relaxation, 3 runs (spin-polarised): from 4 s (8 atoms, 216 k-points, 4 steps) to 17 s (4 atoms, 2,592 k-points, 5 steps) on 16 vCPUs, summing to 30 s.", "r²SCAN single point with band energies (4 atoms, 2,560 k-points, bands at 249 k-points, spin-polarised): 11 s on 16 vCPUs (Intel Xeon).", "Together these used 39 vCPU-minutes."]}}